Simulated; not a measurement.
{"formula": "Sr7SnP6", "space_group": "Ibam", "property": "orbital make-up of the electronic states", "method": {"name": "r²SCAN+rVV10, with Löwdin's projections of the states", "program": "our DFT code", "known_error": "In our tests on 61 crystals, our DFT code and VASP agreed within 0.05 eV on a centre and 1 point on a share nine times in ten, but another choice of orbitals often changes a share by 10 to 60% of itself, and typically moves a centre by 0.1 eV, or by 0.3 for an early metal's d and 0.7 for a metal's p."}, "notes": ["Our DFT code projects the states on free atoms' orbitals, made orthogonal by Löwdin's method, and our own script averages over energy, so counts and shares are approximate.", "A shell's centre is the mean energy of the middle 80% of its filled states, over all its element's atoms, and its marks are the means around their 10% and 90% points. Its count includes its share of the bonds, so a formally empty shell has one too.", "Energies are from the valence-band top, and states are counted down to −17 eV. A shell may have gaps between its marks, so its centre is a mean and needn't be a level. Weight in a distant band can pull a mark far out, and the centre too.", "The shares of the highest filled and the lowest empty state are means over any states that are degenerate with them. Those within 0.3 eV can differ, since a flatter band nearby can outweigh that state.", "The empty d shell of Sr is projected on for the shares, and not for the counts.", "The d shell of Sr is wide enough to take in part of the neighbours' states, so its weight in the filled states can be too high.", "These states are calculated without spin–orbit coupling, which would split Sn 5p.", "The remaining notes are on the crystal's structure and ground state.", "The gap in r²SCAN+rVV10 is typically 20 to 30% too narrow, by our tests."], "caution": "Some of these results are doubtful; see the notes after them.", "values": {"filled_shells": {"Sn 5s": {"electrons_per_atom": 1.2, "centre_eV": -8.14, "lower_mark_eV": -10.7, "upper_mark_eV": -5.5}, "Sn 5p": {"electrons_per_atom": 2.4, "centre_eV": null, "lower_mark_eV": null, "upper_mark_eV": -2.1}, "P 3p": {"electrons_per_atom": 4.7, "centre_eV": -1.08, "lower_mark_eV": -2.8, "upper_mark_eV": -0.3}}, "shares_within_0.3_eV_of_the_valence_band_top_percent": {"P 3p": 79, "Sr 4d": 17, "the rest": 3}, "shares_within_0.3_eV_of_the_conduction_band_bottom_percent": {"Sr 4d": 37, "P 3p": 10, "Sn 5s": 2, "the rest": 50}, "shares_of_the_highest_filled_state_percent": {"P 3p": 84, "Sr 4d": 13, "the rest": 3}, "shares_of_the_lowest_empty_state_percent": {"Sr 4d": 31, "P 3p": 5, "Sn 5s": 3, "the rest": 61}}, "structure": {"cell": {"a": 7.906, "b": 14.343, "c": 15.444}, "sites": [["Sr", "4a", 0, 0, 0.25], ["Sr", "8j", 0.2165, 0.0486, 0], ["Sr", "16k", 0.1222, 0.2848, 0.1301], ["Sn", "4b", 0.5, 0, 0.25], ["P", "8j", 0.1104, 0.8442, 0], ["P", "16k", 0.2008, 0.3868, 0.3191]], "relaxed_in": "r²SCAN+rVV10", "starting_structure": "a calculated one from the Alexandria database"}, "ground_state": {"method": "r²SCAN+rVV10", "program": "our DFT code", "energy_above_hull_meV_per_atom": 89, "magnetic_order": "none"}, "notes_on_the_results": {"notes": ["Part of Sn 5p lies far down, among the s bands, which pull its lower mark down to −9.2 eV, and can pull its centre too, which comes out at −4.50 eV, so neither is given as a value.", "The rest of the states lies in shells that aren't named, such as most elements' outer s, or in no orbital, as between the atoms. At the conduction-band bottom it is so large that the named shells are a poor description. Most metals' empty p shells aren't projected on, so their neighbours' counts and shares take in part of that weight."]}, "run_times": {"this_property": ["Our DFT code, r²SCAN+rVV10 single point with density of states, 2 runs (28 atoms, 4×4×4 k-mesh, 8×8×8 k-mesh for the density of states): 2.3 to 2.4 min each on 16 vCPUs (AMD EPYC).", "Of these, the runs added for the analysis of the shells (methods run: r²SCAN+rVV10) used 39 vCPU-minutes.", "Of these, the runs added for the analysis of the band edges (methods run: r²SCAN+rVV10) used 37 vCPU-minutes.", "A calculation may also rest on runs that weren't added for it."]}}